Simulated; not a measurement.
{"formula": "Mn2VAl", "space_group": "Fm-3m", "property": "surface energy and work function", "of": {"face": "(1 1 1)", "terminations": ["half a plane of Mn, with Al at 0.87 Å beneath it as cut", "half a plane of Mn, with V at 0.87 Å beneath it as cut"]}, "method": {"name": "r²SCAN on a slab", "program": "dft", "known_error": "In our r²SCAN tests on four faces of Fe and Ni, work functions were 0.25 to 1.0 eV too low, and Fe's mean surface energy matched measurement; other magnets' are untested."}, "notes": ["The slab was started in the crystal's magnetic order, and no other was tried at the face.", "The surface stress is rough: in our test on one face of a metal, it went from 0.8 to 1.9 N/m with the mesh and the thickness.", "The moments are sizes, for each element's outermost atoms, however deep those lie. Each is within a sphere whose radius is about 0.4 of its atom's shortest bond, so a change in that bond at the face changes the value by that alone.", "The cut leaves half of one plane on each side, and a face that ends in a whole plane can have very different values.", "The cut breaks 18.9 Mn–Al (2.62 Å), 18.9 Mn–Mn (3.03 Å), 18.9 Mn–V (2.62 Å) and 18.9 V–Al (3.03 Å) bonds per nm², for the two new faces together.", "The slab's two sides differ, so its energy and stress are their means, and any pair of numbers is in the order of the terminations.", "The slab is bare and stoichiometric. A learned potential (PET-OMat) chose its cut and starting positions, from which r²SCAN relaxed it, with its middle held. A reconstruction may have been missed, and no other thickness was tried.", "The remaining notes are on the crystal's structure and ground state.", "r²SCAN can give a metal moments that are too large, or that the real one lacks, and can choose the wrong order.", "r²SCAN's large moments on Mn made several metals' volumes over 5% too large in our tests."], "values": {"mean_surface_energy_J_per_m2": 2.24, "work_function_eV": [3.85, 3.87], "mean_tensile_surface_stress_averaged_over_directions_N_per_m": 0.7, "outer_atoms_move_out_from_slab_middle_A": [{"Mn": -0.11}, {"Mn": -0.08}], "moment_within_spheres_of_topmost_atoms_μB": [{"Mn": 3.83, "V": 2.0}, {"Mn": 4.05, "V": 2.3}], "their_moment_within_spheres_in_the_crystal_μB": [{"Mn": 3.29, "V": 2.02}, {"Mn": 3.29, "V": 2.02}]}, "structure": {"cell": {"a": 6.055}, "sites": [["Mn", "8c", 0.25, 0.25, 0.25], ["V", "4a", 0, 0, 0], ["Al", "4b", 0.5, 0.5, 0.5]], "relaxed_in": "r²SCAN", "starting_structure": "a calculated one from the Materials Project", "slab": {"atoms": 24, "thickness_A": 10.5, "surface_cell": {"a": 4.28, "b": 7.42, "gamma": 90.0}}}, "ground_state": {"method": "r²SCAN", "program": "dft", "energy_above_hull_meV_per_atom": 0, "magnetic_order": "ferrimagnetic"}, "notes_on_the_results": {"notes": ["Another cut of this face gives 2.26 J/m², as the mean of its two sides.", "Another cut of this face gives 2.38 J/m²."]}, "run_times": {"this_property": ["The learned potential PET-OMat, first guess at the structure, which DFT may not use (4 atoms): 8 s on 4 vCPUs (AMD EPYC).", "The learned potential PET-OMat, screening and relaxations of candidate slabs, 3 runs (at most 96 atoms): from 19 s (1 face) to 63 s (8 faces) on 16 vCPUs (AMD EPYC), summing to 1.9 min.", "r²SCAN relaxation in a fixed cell, 5 runs (spin-polarised, cell with vacuum): from 20 s (12 atoms, 81 k-points, 5 steps) to 2.3 min (24 atoms, 45 k-points, 6 steps) on 16 vCPUs (AMD EPYC), summing to 4.4 min.", "r²SCAN single point, 6 runs (spin-polarised): from 16 s (12 atoms, 169 k-points, cell with vacuum) to 1.8 min (24 atoms, 104 k-points, cell with vacuum) on 16 vCPUs (AMD EPYC), summing to 5.4 min.", "r²SCAN single point, 3 runs (4 atoms, spin-polarised): from 57 s (3,211 k-points) to 1.9 min (3,627 k-points) on 4 vCPUs (AMD EPYC), summing to 3.9 min.", "Together these used 3.4 vCPU-hours.", "These runs were for 5 cuts of its faces together."]}}